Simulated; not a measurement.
{"formula": "BiCrBr6", "space_group": "C2", "property": "refractive index and optical absorption", "method": {"name": "r²SCAN+U+rVV10 by independent particles, moved to HSE06's gap, without excitons, local fields, phonons or spin–orbit coupling", "program": "dft", "known_error": "We have no test on magnets, and in our tests on 54 other crystals with direct gaps over 1.2 eV, it missed the refractive index measured below the gap by 3% on average."}, "notes": ["In a magnet one shift for all transitions is crude, and those within an ion's own shell, which colour many such crystals, are missing. Local fields would lower the index and the absorption most for light polarised perpendicular to its layers. In our tests on four layered semiconductors, that index less the one within the layers was 0.2 to 0.6 too high, so a large birefringence may be half the real one, and a small one many times too small or of the wrong sign. If p, d or f levels of Bi form a band edge, spin–orbit coupling mixes them, which can brighten a weak or forbidden transition, though not one that parity forbids, and can shrink the spread between polarisations.", "The onsets share the error of HSE06's gap. In our tests on 44 magnetic insulators of 3d metals, HSE06 missed the measured gap, mostly an edge of absorption, by 0.7 eV on average, and was usually too wide.", "Coordinates of k are in the reciprocal axes of the conventional cell.", "The remaining notes are on the crystal's structure and ground state.", "In our tests on five chlorides and bromides, the gap in r²SCAN with a U was up to 1.5 eV too narrow.", "r²SCAN+U+rVV10 can choose the wrong magnetic order, or give one to a crystal that really has none."], "caution": "The crystal's structure or ground state is in some doubt; see the notes after the results.", "values": {"refractive_index_at_long_wavelengths": 2.2, "electronic_permittivity": 4.83, "refractive_index_at_589_nm": 2.33, "refractive_index_at_589_nm_by_polarisation": {"nearly perpendicular to the ab plane": 2.25, "at 5° from a": 2.36, "along b": 2.36}, "birefringence_at_long_wavelengths": 0.092, "birefringence_at_589_nm": 0.107, "abbe_number": null, "onset_of_direct_absorption_at_1_per_μm_eV": 2.82, "onset_above_band_gap_eV": 0.32, "onset_of_direct_absorption_at_10_per_μm_eV": 3.33, "direct_absorption_at_589_nm_per_μm": 0, "efficiency_of_an_ideal_solar_cell_0.5_μm_thick_by_direct_absorption_percent": 5.7}, "structure": {"cell": {"a": 6.803, "b": 11.823, "c": 6.595, "beta": 109.9}, "sites": [["Bi", "2a", 0, 0, 0], ["Cr", "2a", 0, 0.3323, 0], ["Br", "4c", 0.2222, 0.3289, 0.7623], ["Br", "4c", 0.2317, 0.1852, 0.2481], ["Br", "4c", 0.2248, 0.4828, 0.245]], "relaxed_in": "r²SCAN+U+rVV10 (U = 1 eV on Cr)", "starting_structure": "a calculated one from the Open Quantum Materials Database"}, "ground_state": {"method": "r²SCAN+U+rVV10", "program": "dft", "energy_above_hull_meV_per_atom": 20, "magnetic_order": "ferromagnetic", "kind_of_order_is_decided_in_this_method": false}, "notes_on_the_results": {"notes": ["Every transition is moved up by 0.79 eV, which makes the least direct gap 2.69 eV, as in HSE06. The band gap in HSE06 is 2.50 eV, and without phonons nothing is absorbed between the two.", "The transition across r²SCAN+U+rVV10's least direct gap, at the zone-boundary point k = (0.5, 0.5, 0), is weak: its Kane energy 2|p|²/m is 0.02 eV, as a mean over polarisations. The first transition at that point whose mean Kane energy is 1 eV or more lies 1.43 eV higher.", "Some polarisation reaches 1 per μm at 2.80 eV, and at 2.90 eV all of them do, a spread of 0.10 eV. The first polarisation lies at 14° from c and the last at 42° from a, 81° apart.", "Up to 10 eV, the mean ε₂, smoothed by 0.1 eV, has peaks of 1.9 at 3.5 eV and 9.5 at 5.2 eV.", "The mean index rises by 0.1207 from 656 to 486 nm, for an Abbe number of 11.0, which doesn't count, since the crystal absorbs at or near those wavelengths.", "Sunlight (AM1.5G) offers 6.2 mA/cm² above the band gap of 2.50 eV, of which a film 500 nm thick on a mirror, with no reflection at its front, absorbs 2.9 by direct transitions. With only the radiative loss of a perfect absorber with that gap, a film's efficiency would be 5.7%.", "The remaining notes are on the crystal's structure and ground state.", "The magnetic order is undecided, since the lowest states are too close to rank with confidence.", "The gap depends on the order: in r²SCAN+U+rVV10 and on the same k-points, another state, with opposed spins and no net moment, has a gap that is 0.23 eV wider."]}, "run_times": {"this_property": ["HSE06 single point with band energies (8 atoms, 30 k-points, bands at 7 k-points, spin-polarised): 35 s on 16 vCPUs (Intel Xeon).", "r²SCAN+U+rVV10 single point with independent-particle optics (8 atoms, 192 k-points, 86 bands, k·p interpolation between the k-points, spin-polarised): 79 s on 16 vCPUs (Intel Xeon).", "r²SCAN+U+rVV10 single point with independent-particle optics (8 atoms, 192 k-points, 1 k-point for the optics, 21 empty bands, spin-polarised): 81 s on 16 vCPUs (Intel Xeon).", "Together these used 52 vCPU-minutes."]}}